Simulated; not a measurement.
{"formula": "PtGe2", "space_group": "Pnnm", "property": "phonon-limited electrical resistivity", "method": {"name": "Harmonic phonons and their coupling to the electrons by linear response in PBEsol, with spin–orbit coupling, and then the Boltzmann equation, whose result our own script scales to the converged plasma energy", "program": "dft", "known_error": "In our tests on 16 heavy metals it gave 0.6 to 1.3 times the measured resistivities, and typically 0.85 times."}, "notes": ["The mesh of phonons stands for a supercell 12 Å wide. The electrons' smearing of 0.4 eV, with which the phonons were calculated, can hide a weak charge-density wave. For the sums over the Fermi surface, the phonons and their coupling were interpolated onto a much denser mesh.", "The resistivity that is given without an axis is the inverse of the conductivity's mean over directions, the mean free path is a mean too, and the plasma energy a root mean square.", "In our tests on 19 superconductors, which were without spin–orbit coupling, λ in PBEsol missed the value inferred from experiment by a factor of 1.4 on average.", "It's in PBEsol since the DFT code's linear response in r²SCAN doesn't take spin–orbit coupling."], "caution": "Some of these results are doubtful; see the notes after them.", "values": {"resistivity_300K_microohm_cm": 28, "resistivity_by_axis_300K_microohm_cm": {"a": 30, "b": 20, "c": 42}, "resistivity_rise_300K_percent_per_K": 0.36, "resistivity_77K_microohm_cm": 4.8, "resistivity_of_8nm_wire_along_best_of_three_axes_300K_microohm_cm": 34, "current_weighted_mean_free_path_300K_nm": 7.7, "drude_lifetime_300K_fs": 11, "electronic_thermal_conductivity_by_wiedemann_franz_300K_W_per_m_K": 26, "plasma_energy_eV": 3.9, "plasma_energy_by_axis_eV": {"a": 3.8, "b": 4.6, "c": 3.4}, "root_mean_square_fermi_speed_1e6_m_per_s": 0.57, "states_of_both_spins_at_fermi_level_per_eV_per_atom": 0.32, "electron_phonon_coupling_lambda": 0.38, "transport_electron_phonon_coupling": 0.37, "phonon_energy_below_which_half_of_the_transport_coupling_lies_meV": 13, "phonon_energy_below_which_half_of_the_resistivity_at_77K_lies_meV": 11}, "measured": ["Measured: resistivity 28.2 μΩ cm."], "structure": {"cell": {"a": 5.763, "b": 6.227, "c": 2.962}, "sites": [["Pt", "2a", 0, 0, 0], ["Ge", "4g", 0.168, 0.3732, 0]], "relaxed_in": "r²SCAN", "starting_structure": "a measured one from the Crystallography Open Database"}, "ground_state": {"method": "r²SCAN", "program": "dft", "energy_above_hull_meV_per_atom": 16, "magnetic_order": "none"}, "notes_on_the_results": {"notes": ["The values aren't for the structure given, but for the one to which it relaxes again in PBEsol without spin–orbit coupling, where its volume is 1.5% smaller.", "The density of states is averaged over much less than 0.1 eV, and a mean over that range differs from it.", "In μΩ cm, the resistivity is 1207 times the transport coupling, λ_tr, over the square of the plasma energy in eV, times 0.96 for how fully 300 K excites the phonons, and times 1.00 for the rest: the current favours the states that scatter least, and the bands change within kT of the Fermi level. The rise with temperature and the value at 77 K are by Ziman's formula, which at 77 K lay 10 to 80% above the full Boltzmann equation in our tests.", "The wire is a square one along b, the best of three directions at right angles, whose walls scatter every electron diffusely. Wires in other directions may differ: in our two tests on cubic metals, they gave up to 7% more in NiAl, and about twice as much in ReO₃.", "The mean free path isn't scaled to the converged plasma energy, and its convergence with the mesh for the Fermi surface wasn't checked. With an eighth of the points on the mesh for the Fermi surface, the resistivity comes out 2% lower, and changes by up to 3% along single directions, and the wire's differs by 23%. The full mesh's density of states is within 3% of the converged one. The phonons' own mesh wasn't refined. At q = (0, 0, 0.5), q = (0, 0.5, 0), q = (0.5, 0, 0) and q = (0.5, 0.5, 0.5) in the reciprocal axes of the cell that is given, where a distortion would double the primitive cell, the phonons are merely interpolated, so an instability there could be missed.", "The remaining notes are on the crystal's structure and ground state.", "Learned potentials relaxed some other structures of this formula and put them higher, and DFT didn't calculate them, so one may still be lower."]}, "run_times": {"this_property": ["PBEsol single point, 2 runs (6 atoms): 5 s (90 k-points) and 13 s (882 k-points) on 4 vCPUs (AMD EPYC).", "PBEsol relaxation (6 atoms, 360 k-points, 6 steps): 17 s on 4 vCPUs (Intel Xeon).", "PBEsol+SOC DFPT electron–phonon coupling with its ground state, Boltzmann resistivity and Eliashberg equations (6 atoms, 324 k-points, 12-point q-mesh, 6,144-point fine k- and q-mesh): 85 min on 60 vCPUs (Intel Xeon).", "Together these used 85 vCPU-hours."]}}